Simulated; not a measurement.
{"formula": "Sn3(PO4)2", "space_group": "P2_1/c", "property": "Mössbauer parameters", "of": {"nucleus": "119Sn"}, "method": {"name": "r²SCAN", "program": "dft", "known_error": "In our tests its isomer shifts missed 27 measured ones by 0.12 mm/s on average, and its splittings were typically a quarter off, and too large for tin(II)."}, "notes": ["The parameters are for atoms at rest. Velocities are for the γ ray of 23.87 keV. The splitting has the sign of eQVzz, for the excited level's tabulated quadrupole moment Q of −132 mb (Stone, IAEA, INDC(NDS)-0833, 2021). A site's number counts its element's sites in the structure's order.", "The isomer shift is against CaSnO₃ or SnO₂, from the density at the nucleus by a straight line that is fitted to the measured shifts of 27 sites. How well it ranks similar crystals hasn't been tested.", "Spin–orbit coupling is left out, which can move the gradients at and beside Sn. In our tests it moved some heavy elements' by next to nothing, and Bi's in Bi₂Se₃ by over half.", "The remaining notes are on the crystal's structure and ground state.", "The gap in r²SCAN is typically 20 to 30% too narrow, by our tests."], "structure": {"cell": {"a": 11.161, "b": 4.864, "c": 16.607, "beta": 93.48}, "sites": [["Sn", "4e", 0.0242, 0.2188, 0.3654], ["Sn", "4e", 0.3021, 0.7535, 0.7849], ["Sn", "4e", 0.3563, 0.1278, 0.5368], ["P", "4e", 0.1493, 0.694, 0.4753], ["P", "4e", 0.4775, 0.2197, 0.8515], ["O", "4e", 0.0529, 0.6722, 0.9178], ["O", "4e", 0.1241, 0.7353, 0.5644], ["O", "4e", 0.1505, 0.1165, 0.9542], ["O", "4e", 0.2751, 0.6872, 0.9623], ["O", "4e", 0.3713, 0.1473, 0.3031], ["O", "4e", 0.4, 0.7053, 0.179], ["O", "4e", 0.4556, 0.5917, 0.3513], ["O", "4e", 0.4858, 0.1703, 0.4403]], "relaxed_in": "r²SCAN", "starting_structure": "a measured one from the Crystallography Open Database"}, "values": {"sites": {"Sn1": {"isomer_shift_mm_per_s": 3.0, "quadrupole_splitting_mm_per_s": 2.24, "Vzz_1e21_V_per_m2": -27.0, "asymmetry": 0.06, "Vzz_axis": "at 55° to its shortest bond (to O)"}, "Sn2": {"isomer_shift_mm_per_s": 3.1, "quadrupole_splitting_mm_per_s": 2.31, "Vzz_1e21_V_per_m2": -27.9, "asymmetry": 0.07, "Vzz_axis": "at 57° to its shortest bond (to O)"}, "Sn3": {"isomer_shift_mm_per_s": 3.66, "quadrupole_splitting_mm_per_s": 1.95, "Vzz_1e21_V_per_m2": -22.6, "asymmetry": 0.48, "Vzz_axis": "at 35° to its shortest bond (to O)"}}, "mean_isomer_shift_mm_per_s": 3.25}, "ground_state": {"method": "r²SCAN", "program": "dft", "energy_above_hull_meV_per_atom": 0, "magnetic_order": "none"}, "notes_on_the_results": {"notes": ["By Löwdin's projections, Sn1's valence shell holds 1.70 s and 1.33 p electrons, of which the p orbital along the axis of Vzz holds 0.68 electrons, and the two across it 0.33 each on average; Sn2's valence shell holds 1.71 s and 1.31 p electrons, of which the p orbital along the axis of Vzz holds 0.67 electrons, and the two across it 0.32 each on average; Sn3's valence shell holds 1.81 s and 1.16 p electrons, of which the p orbital along the axis of Vzz holds 0.54 electrons, and the two across it 0.31 each on average. These counts move charge from anions to cations, so they compare only between sites with like neighbours, and to about 0.03 electron. In our tests such counts followed large changes of a gradient, but not always those of about 10%. In a few test crystals an s electron was worth about +3.6 mm/s of shift, and a p electron −0.4.", "The remaining notes are on the crystal's structure and ground state.", "An estimate puts this formula's other structure higher. It rests on a stored DFT result in the DFT code's r²SCAN+rVV10, shifted by a fit to the scale of the DFT code's r²SCAN. Only the shift depends on a structure that a learned potential relaxed."]}, "run_times": {"this_property": ["r²SCAN single point with electric field gradients (52 atoms, 48 k-points): 28 s on 16 vCPUs (AMD EPYC).", "r²SCAN single point (52 atoms, 48 k-points): 51 s on 16 vCPUs (AMD EPYC).", "Together these used 21 vCPU-minutes."]}}